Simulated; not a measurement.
{"formula": "Tl2InPuBr8", "space_group": "P2/m", "property": "relaxed structure and formation energy", "method": {"name": "r²SCAN+rVV10", "program": "dft", "known_error": "On compounds of Pa to Cm in our tests, with or without rVV10, it missed over 50 measured formation enthalpies by 0.07 to 0.08 eV per atom and 147 volumes by 2.2% on average."}, "notes": ["A learned potential took the relaxation's first steps, and DFT finished it. No distortion of lower symmetry was looked for, except any that an order of spins or orbitals brings, so the crystal may be unstable against one.", "The values with spin–orbit coupling rest on a further run, with no atom moved and the spins started along c. All the others leave it out. With Pa to Cm we haven't tested the coupling's effect on the formation energy against measurement, and it can differ much between functionals and between programs.", "The hull is built from a list of measured and predicted phases of these elements, in the same method. Most of those were relaxed by a learned potential and then loosely by DFT, which in a few left the potential's cell as it was.", "In our tests the cohesive energies of Th to Cm missed by up to 1 eV per atom.", "Without spin–orbit coupling, which lowers free atoms of Tl, Pb, Bi and Po, the cohesive energy is too high.", "The density takes Pu's mass number as 244.", "A label such as Br1 counts that element's sites, in the structure's order.", "Our list of phases has no other structure of this formula, so none was compared.", "A partly filled 5f shell has several states in r²SCAN, and a calculation can end in one that is up to 0.1 eV per atom above the lowest, with another gap and another ranking of the magnetic orders.", "The moments on plutonium are the spins alone, without the orbital moment, which opposes the spin and is usually as large or larger. The real moments on plutonium, and their order, may be quite different, or they may vanish. With five 5f electrons plutonium's real moment is about 1 μB at most, and with six it is zero, so a larger spin here doesn't mean a larger real moment.", "Plutonium has no stable isotope, so this crystal is radioactive.", "With spin–orbit coupling a gap in r²SCAN+rVV10 is usually too narrow, so it needn't be nearer the real one than the gap without.", "r²SCAN+rVV10 can choose the wrong magnetic order, or give one to a crystal that really has none."], "caution": "Some of these results are doubtful; see the notes after them.", "structure": {"cell": {"a": 6.692, "b": 8.453, "c": 7.525, "beta": 90.57}, "sites": [["Tl", "2i", 0, 0.2369, 0], ["In", "1g", 0.5, 0, 0.5], ["Pu", "1h", 0.5, 0.5, 0.5], ["Br", "2m", 0.3176, 0, 0.198], ["Br", "2n", 0.2793, 0.5, 0.1766], ["Br", "4o", 0.252, 0.2388, 0.6225]], "relaxed_in": "r²SCAN+rVV10", "before_relaxation": {"source": "a calculated one from the Alexandria database", "space_group": "P2/m", "cell": {"a": 7.025, "b": 8.702, "c": 7.525, "beta": 92.32}, "sites": [["Tl", "2i", 0, 0.2421, 0], ["In", "1g", 0.5, 0, 0.5], ["Pu", "1h", 0.5, 0.5, 0.5], ["Br", "2m", 0.3086, 0, 0.1961], ["Br", "2n", 0.2781, 0.5, 0.1763], ["Br", "4o", 0.2711, 0.2419, 0.6241]]}}, "values": {"formation_energy_eV_per_atom": -1.235, "energy_above_hull_meV_per_atom": 94, "cohesive_energy_eV_per_atom": 3.14, "band_gap_eV": 1.05, "gap_is_direct": false, "least_direct_gap_eV": 1.07, "density_g_per_cm3": 5.49, "volume_Å3_per_atom": 35.47, "magnetic_order": "ferromagnetic", "kind_of_order_is_decided_in_this_method": false, "net_moment_μB_per_formula_unit": 5.0, "formation_energy_with_spin_orbit_eV_per_atom": -1.195, "band_gap_with_spin_orbit_eV": 0.85, "dimensions_of_bonding": 3, "is_polar": false, "nearest_neighbours_Å": {"In–Br": 2.57, "Pu–Br": 2.83, "Tl–Br": 3.19}, "neighbours": {"Tl": "6 Br (2 at 3.19, 2 at 3.27 and 2 at 3.32 Å) [TlBr₆ octahedron, angles 82 to 104°]", "In": "6 Br (2 at 2.57 and 4 at 2.78 Å) [InBr₆ octahedron, angles 87 to 93°]", "Pu": "6 Br (2 at 2.83 and 4 at 2.92 Å) [PuBr₆ octahedron, angles 82 to 98°]", "Br1": "1 In at 2.57 Å and 2 Tl at 3.27 Å", "Br2": "1 Pu at 2.83 Å and 2 Tl at 3.19 Å", "Br3": "1 In at 2.78 Å, 1 Pu at 2.92 Å and 1 Tl at 3.32 Å"}, "lowest_mixture_of_other_formulas": [{"formula": "Tl2PuBr5", "space_group": "Pnma", "share_of_atoms": 0.667, "formation_energy_eV_per_atom": -1.49, "structure_is_from": "Alexandria"}, {"formula": "InBr3", "space_group": "C2/m", "share_of_atoms": 0.333, "formation_energy_eV_per_atom": -1.007, "structure_is_from": "the Materials Project"}], "energy_above_that_mixture_meV_per_atom": 94}, "notes_on_the_results": {"notes": ["Another state ties with parallel spins, which are shown by convention.", "The lowest orders that were compared lie within 1 meV per magnetic atom of each other, so in this method the crystal would order only below about 10 K, if at all, unless other pairs of spins couple more strongly.", "Through its 6 Br, Tl shares edges with 2 Tl, and corners with 4 In and 4 Pu. Through its 6 Br, In shares edges with 2 Pu, and corners with 8 Tl. Through its 6 Br, Pu shares edges with 2 In, and corners with 8 Tl.", "The formation energy is relative to hcp Tl, fcc In, distorted δ-Pu (not its usual form, antiferromagnetic in r²SCAN+rVV10, unlike the real metal) and solid Br₂.", "The magnetic order is undecided, since the lowest states are too close to rank with confidence.", "The band gap is indirect, from the zone-boundary point k = (0, 0.5, 0.5) to the zone-boundary point k = (0.5, 0, −0.5). Both edges of the gap belong to the majority spin. The least direct gap within one spin lies at the zone-boundary point k = (0.5, 0, −0.5). r²SCAN puts the filled 5f levels of plutonium too high and the empty ones too low, so the real gap may be much wider than r²SCAN's, as it was by 1.5 to 2 eV in our tests of three dioxides. Here k is in the reciprocal axes of the conventional cell.", "Spin–orbit coupling changes the gap by at most a third, and on average narrows the direct gaps by under a third of the least one, so the bands are taken not to be inverted by it."]}, "run_times": {"relaxation_and_ground_state": ["The learned potential PET-OMat, first guess at the structure, which DFT may not use (12 atoms): 9 s on 4 vCPUs (AMD EPYC).", "r²SCAN+rVV10 single point, 4 runs (12 atoms, spin-polarised): from 61 s (24 k-points, light settings) to 2.3 min (24 k-points) on 4 vCPUs (Intel Xeon), summing to 5.8 min.", "r²SCAN+rVV10 single point, 8 runs (spin-polarised, light settings): from 18 s (12 atoms, 36 k-points) to 44 s (24 atoms, 12 k-points) on 16 vCPUs, summing to 4.2 min.", "r²SCAN+rVV10 relaxation, 4 runs (spin-polarised): from 84 s (12 atoms, 96 k-points, 2 steps) to 4.7 min (12 atoms, 24 k-points, 14 steps) on 16 vCPUs (Intel Xeon), summing to 11 min.", "r²SCAN+rVV10 single point with band energies, 4 runs (12 atoms, spin-polarised): from 43 s (16 k-points, bands at 15 k-points) to 2.8 min (108 k-points, bands at 19 k-points) on 16 vCPUs (Intel Xeon), summing to 5.9 min.", "r²SCAN+rVV10+SOC single point with band energies, 2 runs (12 atoms, 16 k-points): 3.1 min (bands at 15 k-points) and 15 min (with a search for the band edges over many further k-points) on 16 vCPUs (Intel Xeon).", "Together these used 11 vCPU-hours."]}}